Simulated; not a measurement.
{"formula": "Rb2ThPuS4", "space_group": "P2/m", "property": "relaxed structure and formation energy", "method": {"name": "r²SCAN+rVV10", "program": "dft", "known_error": "On compounds of Pa to Cm in our tests, with or without rVV10, it missed over 50 measured formation enthalpies by 0.07 to 0.08 eV per atom and 147 volumes by 2.2% on average."}, "notes": ["A learned potential took the relaxation's first steps, and DFT finished it. No distortion of lower symmetry was looked for, except any that an order of spins or orbitals brings, so the crystal may be unstable against one.", "The values with spin–orbit coupling rest on a further run, with no atom moved and the spins started along c. All the others leave it out. With Pa to Cm we haven't tested the coupling's effect on the formation energy against measurement, and it can differ much between functionals and between programs.", "The hull is built from a list of measured and predicted phases of these elements, in the same method. Most of those were relaxed by a learned potential and then loosely by DFT, which in a few left the potential's cell as it was.", "In our tests the cohesive energies of Th to Cm missed by up to 1 eV per atom.", "The density takes Pu's mass number as 244.", "The states at the Fermi level are averaged over about 0.1 eV.", "A label such as Rb1 counts that element's sites, in the structure's order.", "The formation energy is relative to bcc Rb, fcc Th, distorted δ-Pu (not its usual form, antiferromagnetic in r²SCAN+rVV10, unlike the real metal) and orthorhombic S₈.", "Our list of phases has no other structure of this formula, so none was compared.", "A partly filled 5f shell has several states in r²SCAN, and a calculation can end in one that is up to 0.1 eV per atom above the lowest, with another gap and another ranking of the magnetic orders. In our tests, r²SCAN's volumes for metals with moments on plutonium ran from 6% too small to 10% too large.", "The moments on plutonium are the spins alone, without the orbital moment, which opposes the spin and is usually as large or larger. The real moments on plutonium, and their order, may be quite different, and in many such metals they vanish. With five 5f electrons plutonium's real moment is about 1 μB at most, and with six it is zero, so a larger spin here doesn't mean a larger real moment.", "Thorium and plutonium have no stable isotopes, so this crystal is radioactive.", "DFT can miss strong correlation in the 5f bands of plutonium, so the real states at the Fermi level may be quite different.", "r²SCAN+rVV10 can give a metal moments that are too large, or that the real one lacks, and can choose the wrong order."], "caution": "Some of these results are doubtful; see the notes after them.", "structure": {"cell": {"a": 7.224, "b": 4.167, "c": 7.989, "beta": 107.41}, "sites": [["Rb", "1a", 0, 0, 0], ["Rb", "1e", 0.5, 0.5, 0], ["Th", "1f", 0, 0.5, 0.5], ["Pu", "1g", 0.5, 0, 0.5], ["S", "2m", 0.2289, 0, 0.7004], ["S", "2n", 0.2594, 0.5, 0.3019]], "relaxed_in": "r²SCAN+rVV10", "before_relaxation": {"source": "a calculated one from the Alexandria database", "space_group": "P2/m", "cell": {"a": 7.234, "b": 4.196, "c": 8.082, "beta": 107.44}, "sites": [["Rb", "1a", 0, 0, 0], ["Rb", "1e", 0.5, 0.5, 0], ["Th", "1f", 0, 0.5, 0.5], ["Pu", "1g", 0.5, 0, 0.5], ["S", "2m", 0.2282, 0, 0.6973], ["S", "2n", 0.2645, 0.5, 0.3066]]}}, "values": {"formation_energy_eV_per_atom": -1.966, "energy_above_hull_meV_per_atom": 44, "cohesive_energy_eV_per_atom": 4.97, "band_gap_eV": 0.0, "states_at_fermi_level_per_eV_per_atom": 0.31, "unenhanced_sommerfeld_coefficient_mJ_per_K2_per_mol_of_atoms": 0.72, "density_g_per_cm3": 5.61, "volume_Å3_per_atom": 28.69, "magnetic_order": "antiferromagnetic", "kind_of_order_is_decided_in_this_method": false, "net_moment_μB_per_formula_unit": 0.0, "formation_energy_with_spin_orbit_eV_per_atom": -1.945, "band_gap_with_spin_orbit_eV": 0.0, "states_at_fermi_level_with_spin_orbit_per_eV_per_atom": 0.62, "dimensions_of_bonding": 3, "is_polar": false, "nearest_neighbours_Å": {"Th–S": 2.79, "Pu–S": 2.87, "Rb–S": 3.29}, "neighbours": {"Rb1": "6 S (2 at 3.29 and 4 at 3.31 Å) [RbS₆ octahedron, angles 77 to 103°]", "Rb2": "6 S (4 at 3.33 and 2 at 3.37 Å) [RbS₆ octahedron, angles 77 to 103°]", "Th": "6 S (2 at 2.79 and 4 at 2.84 Å) [ThS₆ octahedron, angles 86 to 94°]", "Pu": "6 S (4 at 2.87 and 2 at 2.88 Å) [PuS₆ octahedron, angles 85 to 95°]", "S1": "2 Th at 2.84 Å, 1 Pu at 2.88 Å and 3 Rb (1 at 3.29 and 2 at 3.33 Å)", "S2": "1 Th at 2.79 Å, 2 Pu at 2.87 Å and 3 Rb (2 at 3.31 and 1 at 3.37 Å)"}, "lowest_mixture_of_other_formulas": [{"formula": "Rb2ThS3", "space_group": "C2/m", "share_of_atoms": 0.75, "formation_energy_eV_per_atom": -1.954, "structure_is_from": "Alexandria"}, {"formula": "PuS", "space_group": "R-3m", "share_of_atoms": 0.25, "formation_energy_eV_per_atom": -2.178, "structure_is_from": "the Materials Project"}], "energy_above_that_mixture_meV_per_atom": 44}, "notes_on_the_results": {"notes": ["Through its 6 S, Th shares edges with 2 Th and 4 Pu. Through its 6 S, Pu shares edges with 4 Th and 2 Pu. That count leaves out Rb.", "The magnetic order is undecided, since the lowest states are too close to rank with confidence.", "Spin–orbit coupling's change in the states at the Fermi level is so large that it may come from a sharp peak in the density of states, and is then unreliable."]}, "run_times": {"relaxation_and_ground_state": ["The learned potential PET-OMat, first guess at the structure, which DFT may not use (8 atoms): 8 s on 4 vCPUs (Intel Xeon).", "r²SCAN+rVV10 single point (8 atoms, 48 k-points, spin-polarised): 87 s on 4 vCPUs (Intel Xeon).", "r²SCAN+rVV10 single point, 21 runs (spin-polarised): from 17 s (8 atoms, 140 k-points, light settings) to 13 min (32 atoms, 120 k-points) on 16 vCPUs (Intel Xeon), summing to 35 min.", "r²SCAN+rVV10 relaxation (8 atoms, 168 k-points, spin-polarised, 5 steps): 4.4 min on 16 vCPUs (Intel Xeon).", "r²SCAN+rVV10 single point with band energies (16 atoms, 240 k-points, bands at 166 k-points, spin-polarised): 5.8 min on 16 vCPUs (Intel Xeon).", "r²SCAN+rVV10 single point with density of states (16 atoms, 40 k-points, 320-point k-mesh for the density of states, spin-polarised): 90 s on 16 vCPUs (Intel Xeon).", "r²SCAN+rVV10+SOC single point with density of states (16 atoms, 40 k-points, 320-point k-mesh for the density of states): 32 min on 16 vCPUs (Intel Xeon).", "Together these used 21 vCPU-hours."]}}